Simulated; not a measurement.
{"formula": "Sn4I7Br", "space_group": "P3m1", "property": "Mössbauer parameters", "of": {"nucleus": "119Sn"}, "method": {"name": "r²SCAN+rVV10", "program": "dft", "known_error": "In our tests its isomer shifts missed 27 measured ones by 0.12 mm/s on average, and its splittings were typically a quarter off, and too large for tin(II)."}, "notes": ["The parameters are for atoms at rest. Velocities are for the γ ray of 23.87 keV. The splitting has the sign of eQVzz, for the excited level's tabulated quadrupole moment Q of −132 mb (Stone, IAEA, INDC(NDS)-0833, 2021). A site's number counts its element's sites in the structure's order.", "The isomer shift is against CaSnO₃ or SnO₂, from the density at the nucleus by a straight line that is fitted to the measured shifts of 27 sites. How well it ranks similar crystals hasn't been tested.", "Spin–orbit coupling is left out, which can move the gradients at and beside Sn and I. In our tests it moved some heavy elements' by next to nothing, and Bi's in Bi₂Se₃ by over half.", "The remaining notes are on the crystal's structure and ground state.", "The gap of a halide in r²SCAN+rVV10 is typically 25 to 35% too narrow, by our tests.", "With spin–orbit coupling a gap in r²SCAN+rVV10 is usually too narrow, so it needn't be nearer the real one than the gap without."], "values": {"sites": {"Sn1": {"isomer_shift_mm_per_s": 4.05, "quadrupole_splitting_mm_per_s": -0.06, "Vzz_1e21_V_per_m2": 0.67, "asymmetry": 0, "Vzz_axis": "along c"}, "Sn2": {"isomer_shift_mm_per_s": 4.15, "quadrupole_splitting_mm_per_s": -0.12, "Vzz_1e21_V_per_m2": 1.41, "asymmetry": 0, "Vzz_axis": "along c"}, "Sn3": {"isomer_shift_mm_per_s": 4.05, "quadrupole_splitting_mm_per_s": -0.05, "Vzz_1e21_V_per_m2": 0.63, "asymmetry": 0, "Vzz_axis": "along c"}, "Sn4": {"isomer_shift_mm_per_s": 4.05, "quadrupole_splitting_mm_per_s": -0.06, "Vzz_1e21_V_per_m2": 0.67, "asymmetry": 0, "Vzz_axis": "along c"}}, "mean_isomer_shift_mm_per_s": 4.08}, "structure": {"cell": {"a": 4.456, "c": 27.732}, "sites": [["Sn", "1a", 0, 0, 0], ["Sn", "1a", 0, 0, 0.2549], ["Sn", "1b", "1/3", "2/3", 0.4909], ["Sn", "1b", "1/3", "2/3", 0.7452], ["I", "1a", 0, 0, 0.5585], ["I", "1a", 0, 0, 0.8128], ["I", "1b", "1/3", "2/3", 0.0676], ["I", "1c", "2/3", "1/3", 0.187], ["I", "1c", "2/3", "1/3", 0.4236], ["I", "1c", "2/3", "1/3", 0.6778], ["I", "1c", "2/3", "1/3", 0.9326], ["Br", "1b", "1/3", "2/3", 0.3112]], "relaxed_in": "r²SCAN+rVV10", "starting_structure": "a guess, made by putting other elements into another crystal's structure, and relaxing or resizing it with learned potentials"}, "ground_state": {"method": "r²SCAN+rVV10", "program": "dft", "energy_above_hull_meV_per_atom": 10, "magnetic_order": "none"}, "notes_on_the_results": {"notes": ["By Löwdin's projections, Sn1's valence shell holds 1.98 s and 1.68 p electrons, of which the p orbital along the axis of Vzz holds 0.56 electrons, and the two across it 0.56 each on average; Sn2's valence shell holds 1.98 s and 1.54 p electrons, of which the p orbital along the axis of Vzz holds 0.50 electrons, and the two across it 0.52 each on average; Sn4's valence shell holds 1.98 s and 1.68 p electrons, of which the p orbital along the axis of Vzz holds 0.56 electrons, and the two across it 0.56 each on average. These counts move charge from anions to cations, so they compare only between sites with like neighbours, and to about 0.03 electron. In our tests an imbalance of under 0.2 electron followed the gradient poorly. In a few test crystals an s electron was worth about +3.6 mm/s of shift, and a p electron −0.4."]}, "run_times": {"this_property": ["r²SCAN+rVV10 single point with electric field gradients (12 atoms, 144 k-points): 67 s on 4 vCPUs (Intel Xeon).", "r²SCAN+rVV10 single point (12 atoms, 144 k-points): 2.0 min on 4 vCPUs (Intel Xeon).", "Together these used 13 vCPU-minutes."]}}